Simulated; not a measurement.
{"formula": "Ba2ScAsO6", "space_group": "Fm-3m", "property": "lattice thermal conductivity", "of": {"temperature_K": 300}, "method": {"name": "the phonons' Boltzmann equation with three-phonon, four-phonon and isotope scattering, and wave-like tunnelling between branches, on forces from r²SCAN", "program": "The DFT code, phono3py 4.13 and FourPhonon 1.3, with our own scripts for the force constants", "known_error": "In our test of r²SCAN near 300 K on 44 crystals that are bonded in three dimensions, it lay typically 13% above single crystals' measured values and 50% above polycrystals', and one in ten was off by a factor of 2."}, "notes": ["The conductivity is a mean over directions, for the perfect lattice as it is at 0 K, whether or not that survives to this temperature.", "The force constants were fitted to the forces in 52 randomly displaced supercells, with Born charges found by perturbation theory with r²SCAN.", "The strongest bonds set the cubic forces' share, which says little of a loosely held atom.", "The carriers' medians are weighted by the heat that each mode carries, and that of the free path needn't be the product of the other two. These medians follow whichever modes still carry the heat, so more scattering can raise them.", "Branches are counted from the lowest at each wavevector.", "The phonons' mesh has 729 wavevectors, and a listed mode's share of the heat is that of all its equivalent wavevectors together. The modes nearest Γ also stand for the longer waves that the mesh misses, so their shares, and those of the lowest frequencies, depend on the mesh.", "Tunnelling between branches is in the conductivity, and is left out of the shares of the heat and of the medians.", "The crystal is taken as perfectly ordered, and any mixing of its elements on one kind of site, as in a solid solution, would usually lower the conductivity, and greatly if their masses differ widely.", "Wavevectors q are in the reciprocal axes of the conventional cell.", "The remaining notes are on the crystal's structure and ground state.", "The gap in r²SCAN is typically 20 to 30% too narrow, by our tests."], "values": {"conductivity_W_per_m_K": 10, "isotopically_pure_conductivity_W_per_m_K": 10, "conductivity_in_100_nm_grains_W_per_m_K": 5.8, "frequency_below_which_heat_is_carried_in_100_nm_grains_cm-1": {"50%": 96, "90%": 279}, "percent_of_heat_by_the_lowest_three_branches_in_100_nm_grains": 66, "lattice_thermal_diffusivity_mm2_per_s": 3.9, "isochoric_heat_capacity_MJ_per_m3_K": 2.59, "heat_carriers": {"median_free_path_nm": 72, "median_speed_km_per_s": 3.5, "median_lifetime_ps": 19, "percent_of_heat_capacity_that_carries_half_the_heat": 0.78}, "frequency_below_which_heat_is_carried_cm-1": {"50%": 71, "90%": 207}, "percent_of_heat_by_frequency_cm-1": {"0 to 50": 16, "50 to 100": 57, "100 to 150": 11, "150 to 200": 5, "200 to 250": 5, "250 to 300": 2, "over 300": 5}, "percent_of_heat_by_branch": {"1": 22, "2": 27, "3": 31, "4": 1, "5": 1, "6": 2, "7 to 30": 16}, "modes_that_carry_the_most_heat": [{"branch": 3, "at": "q = (1/9, 1/9, 1/9)", "equivalent_wavevectors": 8, "frequency_cm-1": 56, "speed_km_per_s": 6.7, "lifetime_ps": 45, "percent_of_heat": 13.1}, {"branch": 2, "at": "q = (1/3, 1/9, 1/9)", "equivalent_wavevectors": 24, "frequency_cm-1": 62, "speed_km_per_s": 3.5, "lifetime_ps": 31, "percent_of_heat": 5.3}, {"branch": 3, "at": "q = (1/3, 1/9, 1/9)", "equivalent_wavevectors": 24, "frequency_cm-1": 97, "speed_km_per_s": 5.1, "lifetime_ps": 14, "percent_of_heat": 5.0}, {"branch": 2, "at": "q = (2/9, 2/9, 0)", "equivalent_wavevectors": 12, "frequency_cm-1": 55, "speed_km_per_s": 3.8, "lifetime_ps": 45, "percent_of_heat": 5.0}, {"branch": 3, "at": "q = (2/9, 2/9, 0)", "equivalent_wavevectors": 12, "frequency_cm-1": 86, "speed_km_per_s": 5.7, "lifetime_ps": 20, "percent_of_heat": 4.8}, {"branch": 1, "at": "q = (2/9, 0, 0)", "equivalent_wavevectors": 6, "frequency_cm-1": 40, "speed_km_per_s": 4.1, "lifetime_ps": 54, "percent_of_heat": 4.2}, {"branch": 2, "at": "q = (2/9, 0, 0)", "equivalent_wavevectors": 6, "frequency_cm-1": 40, "speed_km_per_s": 4.1, "lifetime_ps": 54, "percent_of_heat": 4.2}, {"branch": 3, "at": "q = (2/9, 0, 0)", "equivalent_wavevectors": 6, "frequency_cm-1": 59, "speed_km_per_s": 6.0, "lifetime_ps": 22, "percent_of_heat": 3.6}], "heat_capacity_weighted_anharmonic_linewidth_percent_of_frequency": 1.7, "cubic_forces_at_classical_thermal_displacements_percent_of_harmonic": 13, "four_phonon_percent_of_heat_carrying_phonons_scattering": 4, "tunnelling_percent_of_conductivity": 3}, "structure": {"cell": {"a": 8.005}, "sites": [["Ba", "8c", 0.25, 0.25, 0.25], ["Sc", "4a", 0, 0, 0], ["As", "4b", 0.5, 0.5, 0.5], ["O", "24e", 0.2661, 0, 0]], "relaxed_in": "r²SCAN", "starting_structure": "a calculated one from the Open Quantum Materials Database"}, "ground_state": {"method": "r²SCAN", "program": "dft", "energy_above_hull_meV_per_atom": 78, "magnetic_order": "none"}, "notes_on_the_results": {"notes": ["The conductivity would be 4% higher without four-phonon scattering, and unchanged in the relaxation-time approximation.", "Our own correction for the longest sound waves, which phono3py's mesh samples poorly, gives 16% of the conductivity.", "The grains' walls are taken to scatter every phonon. The conductivity in grains includes 0.29 W/(m K) of tunnelling, which was calculated again with the walls' scattering added to the modes' widths.", "Tunnelling isn't calculated again for the mean values without four-phonon scattering and with one isotope of each element, but is held at 0.30 W/(m K).", "By the fitted force constants, the lowest optical mode at Γ is 138 cm⁻¹, with 100% of its kinetic energy on Ba; and the lowest mode of the waves that double the cell, at L, is 107 cm⁻¹, moving the atoms mostly across the wavevector, with 89% of its kinetic energy on Ba. A mode can be low because its atoms are heavy, so these shares needn't show which atom is held most loosely.", "A separate calculation of its harmonic spectrum, by frozen waves, found no imaginary mode at its own wavevectors."]}, "run_times": {"this_property": ["Drawing of randomly displaced supercells: 1 s on 4 vCPUs (AMD EPYC).", "r²SCAN single point, 40 runs: from 11 s (30 atoms, 12 k-points) to 25 s (50 atoms, 2×2×2 k-mesh) on 4 vCPUs (Intel Xeon), summing to 11 min.", "r²SCAN single point, 16 runs (50 atoms): from 4 s (9 k-points) to 14 s (12 k-points) on 16 vCPUs, summing to 2.2 min.", "r²SCAN DFPT permittivity and Born charges with their ground state (10 atoms, 4×4×4 k-mesh, further k-points of its own for the field's response): 11 s on 4 vCPUs (Intel Xeon).", "phono3py and FourPhonon, phonon Boltzmann transport with three-phonon scattering and randomly sampled four-phonon processes, after a fit of force constants to given forces (10 atoms, 729 three-phonon q-points): 40 s on 16 vCPUs (AMD EPYC).", "Together these used 92 vCPU-minutes."]}}